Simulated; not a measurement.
{"formula": "Ag2In2TeSe3", "space_group": "C2", "property": "point defect", "of": {"defect": "Sn on In's site"}, "method": {"name": "r²SCAN+rVV10 supercell at one k-point, searched from several starting structures in PBEsol, corrected for its size, and set against HSE06's band edges", "program": "VASP 6.6.1, with our DFT code for the band edges and the permittivity, and pydefect 0.10.1 for the correction"}, "notes": ["Charges from +1 to −1 were calculated, in a supercell of 48 atoms whose images lie 11.5 Å apart. There, at one mean-value k-point, away from Γ, VASP relaxed eleven defect structures with PBEsol, and then, with r²SCAN+rVV10, the best at each charge that the defect held. A relaxation stops, often at its first step in the second functional, once it is predicted to gain under 4 meV more in the first or 8 meV in the second, and that gain is counted. One that runs out of steps may have up to 50 meV left. The size correction (after Kumagai and Oba) uses a static permittivity of 10.2 to 10.9 by axis, from our DFT code's perturbation theory with r²SCAN. That functional gives this crystal a direct gap of only 0.44 eV, so the permittivity is a rough one, from a coarse k-mesh that avoids the points of high symmetry.", "Only the nearest neighbours are listed, so longer bonds may be left out.", "The remaining notes are on the crystal's structure and ground state.", "r²SCAN+rVV10 puts Cu's and Ag's filled d levels too high, so such a compound's gap is typically 0.6 to 1.1 eV too narrow, and can close."], "structure": {"cell": {"a": 13.485, "b": 6.165, "c": 6.248, "beta": 116.81}, "sites": [["Ag", "4c", 0.1331, 0, 0.8679], ["In", "4c", 0.1272, 0.5196, 0.3848], ["Te", "2a", 0, 0.2526, 0], ["Se", "2b", 0, 0.7603, 0.5], ["Se", "4c", 0.2507, 0.2659, 0.7412]], "relaxed_in": "r²SCAN+rVV10", "starting_structure": "a calculated one from the Open Quantum Materials Database"}, "values": {"host_band_gap_eV": 0.93, "stable_charges": [1, 0], "transition_levels": [{"charges": "+1/0", "above_valence_band_eV": 0.92, "below_conduction_band_eV": 0.01, "kind": "shallow donor"}], "formation_energy_with_fermi_level_at_valence_band_top_eV": {"+1": -0.12, "0": 0.79, "-1": 1.91}, "formation_energy_with_fermi_level_in_mid_gap_eV": 0.34, "growth_for_these_energies": {"favours_the_defect": "most", "chemical_potentials_from_elements_at_0_K_eV": {"Sn": -0.34, "In": -0.81}, "in_equilibrium_with": ["the phases into which the crystal would decompose, in its place", "solid AgInTe₂ from the Materials Project", "solid AgSnTe₂ (structure by analogy)"]}}, "ground_state": {"method": "r²SCAN+rVV10", "program": "our DFT code", "energy_above_hull_meV_per_atom": 8, "magnetic_order": "none"}, "notes_on_the_results": {"notes": ["Aligned by the mean electrostatic potential, HSE06's valence-band top lies 0.32 eV below r²SCAN+rVV10's, and its conduction-band bottom 0.22 eV above r²SCAN+rVV10's, whose gap is 0.39 eV with the supercell's settings. These values leave out spin–orbit coupling, which narrows the ground state's gap by 0.08 eV. Unless it is said below, a deep level stays put while those edges move, so its depth changes by that edge's shift.", "The level (+1/0) is shallow: no deeper state of its electron was found by a search that began in PBEsol, and a hydrogen-like model with a calculated band mass of 0.09 free-electron masses binds it by roughly 0.011 eV. No negative state was found to be stable in the gap (though the crossing (+1/−1) lies only 0.09 eV inside the conduction band).", "At a charge of +1, it has 3 Se at 2.58 Å and 1 Te at 2.77 Å, where In had 3 Se at 2.61 Å and 1 Te at 2.78 Å.", "At a charge of −1 it or the atoms near it can rearrange, but the best such structure that was found misses being stable by 0.19 eV where it comes nearest: it has 3 Se at 2.83 Å, 1 Te at 3.05 Å and 1 Ag at 3.40 Å, where In had 3 Se at 2.61 Å and 1 Te at 2.78 Å, and lies 0.8 Å off the site.", "These energies put the crystal 8 meV per atom above its competing phases of other formulas, which is within the functional's error, so it is taken as level with them, which narrows the chemical potentials' range or fixes them.", "With the Fermi level less than 0.12 eV above the valence-band top its energy is below zero, so it would form until it had pushed the Fermi level back."], "on_the_method": {"known_error": "Twenty donors' levels were 0.15 eV from measured ones on average, but the seven deeper than 0.1 eV were 0.4 off and the worst 1.4; formation energies were 0.5 eV off for Schottky and Frenkel pairs, nearly all in halides, and a like calculation of neutral oxygen vacancies was 0.8 eV off."}}, "run_times": {"this_property": ["Our DFT code, r²SCAN single point, 2 runs (8 atoms): 10 s (36 k-points) and 22 s (180 k-points) on 4 vCPUs (AMD EPYC).", "Our DFT code, r²SCAN single point with band energies (8 atoms, 96 k-points, bands at 180 k-points): 14 s on 16 vCPUs (AMD EPYC).", "Our DFT code, r²SCAN single point with band energies, 3 runs (8 atoms, 96 k-points): from 13 s (bands at 6 k-points) to 16 s (bands at 15 k-points) on 4 vCPUs (AMD EPYC), summing to 43 s.", "Our DFT code, HSE06 single point with band energies (8 atoms, 75 k-points, bands at 1 k-point): 2.5 min on 16 vCPUs (AMD EPYC).", "Our DFT code, HSE06 single point (8 atoms, 75 k-points): 1.9 min on 16 vCPUs (AMD EPYC).", "Our DFT code, r²SCAN single point with band energies (8 atoms, 75 k-points, bands at 4 k-points): 13 s on 4 vCPUs (AMD EPYC).", "Our DFT code, r²SCAN DFPT permittivity and Born charges with their ground state (8 atoms, 32 k-points): 1.9 min on 16 vCPUs (AMD EPYC).", "Our DFT code, r²SCAN DFPT Γ-point phonons with their ground state (8 atoms, 32 k-points): 12 min on 16 vCPUs (AMD EPYC).", "pydefect, finite-size charge corrections, 15 runs: 2 to 3 s each on 4 vCPUs, summing to 34 s.", "Its runs, timed or not, include those on the perfect crystal, and any on an element, but not those behind its hull of competing phases."]}}